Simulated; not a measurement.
{"step": "Mo(CH3C(CH2)(CH3)N)((CH3)3CN)(N(CH3)2)2* → Mo((CH3)3CN)(N(CH3)2)2* + CH3C(CH2)(CH3)N*", "face": "tetragonal MoSi₂(112)", "about": "Part of a network of reactions for the thermal atomic layer deposition of MoSi2 on itself. The slab was cut from the crystal at rev-vdW-DF2's lattice (a = 3.215, c = 7.867 Å), and is 8.3 Å thick, with its lowest 57% of atoms held and Si outermost. In rev-vdW-DF2 it had the lowest surface energy of 19 endings of 9 low-index faces that aren't polar, each in its smallest cell, at chemical potentials midway between those of the film's equilibria with its two neighbouring solids. In rev-vdW-DF2's tests of this slab with Cl, CO and an adatom, a finer k-mesh than the energies' moved an energy of adsorption by up to 0.02 eV (1.8%), a wider cell (where the site was the same) by 0.03 eV (2.3%), and more held layers by 0.09 eV (7.4%), where the percentages are of those energies' mean size. Its outer atoms shift off their symmetric places, in patterns that lie within 0.02 eV a cell of one another. The film is taken to be this form of the crystal, though it may grow in another, or be amorphous.", "method": "Plane-wave PAW DFT in our DFT code. rev-vdW-DF2 made the structures and vibrations, from starts that learned potentials proposed, and r²SCAN+rVV10, optB88-vdW and RPBE are single points on those structures. optB88-vdW is close kin to rev-vdW-DF2, so their agreement shows little, and RPBE has no dispersion, so it binds large fragments too weakly. A star marks what is adsorbed. Each fragment is alone in its cell on a clean face, where a film that grows is crowded and rough. Energies are electronic, with no zero-point energy unless they say so. The slab is Mo32Si80, with its lowest 64 atoms held, in a cell of 1.65 nm² by 27.5 Å, with a dipole correction. Its k-mesh is 2×2 shifted for structures and 2×2 shifted for energies, which are extrapolated from a Gaussian smearing of 0.2 eV. Each energy had a search for lower electronic states. rev-vdW-DF2's also tested for a magnet, and the other methods have spin only where it found one. Wavenumbers are with the slab held still, so by the reduced mass the stretch of a bond to one of its atoms is too low, by up to about half where that atom is much the lighter. Reactants and products are each at their lowest found, and apart, from runs that aren't among those timed here. Atoms count as bonded within 1.22 times the sum of their covalent radii plus 0.1 Å, and hollows of different stacking aren't told apart.", "search": "The learned potential PET-MAD began 18 scans and 40 guesses with the bonds half made, and refined the lowest, which it also tried at 24 other places. Another learned potential climbed from 32 copies of the lowest tops. A second search began from a low pose of Mo(CH3C(CH2)(CH3)N)((CH3)3CN)(N(CH3)2)2* that DFT had relaxed, and DFT also tried pulling that apart. DFT tried 4 of the lowest paths, and a lower one may exist. Moves between sites and conformers are taken to be faster than the step. One calculator jumped between all these structures, which is the likely cause of any warning on its trajectory's energy.", "known_errors": ["Against 15 barriers of small molecules on Ru, Rh, Ir and NiAl, derived from measurements (three are those of functionals that match molecular beams, one of them RPBE), the mean absolute error was 0.41 eV (46% of the mean size) in rev-vdW-DF2, 0.50 (55%) in r²SCAN+rVV10, 0.35 (39%) in optB88-vdW and 0.16 (18%) in RPBE. On average rev-vdW-DF2 put the 7 from the gas 0.56 eV (77%) too low, the 5 splittings on the surface 0.29 eV (31%) too low and the 3 recombinations 0.28 eV (22%) too high. In rev-vdW-DF2, 29 differences between them of over 0.2 eV (0.87 on average) were 58% off, and 86% had the right sign. So rev-vdW-DF2 missed our pass mark (0.2 eV and 25%, with differences under 50% off and 85% right in sign). RPBE met it. Trends between faces are barely tested. No measured case had a halogen, a precursor or a large ligand, or was on Mo or a silicide.", "In all 26 whole reactions that were checked against tabulated enthalpies (of metal halides, carbonyls and RuO₄), all four methods put the way from the gaseous precursor to the film too far uphill, by a mean 1.6 to 1.9 eV a molecule (47% to 57% of the mean size). Their spread doesn't show this error, and how it's shared among the steps is unknown.", "A random 162 steps were searched again on PET-MAD alone, about three times as hard and from another seed. In rev-vdW-DF2 its top was over 0.1 eV lower (about 14% of a typical barrier) in 24, and that much higher in 11. Only 10 of the lower ones were converged saddles that lead to the products, and those were at most 0.5 eV lower.", "As a test of the program alone, VASP made r²SCAN+rVV10 single points on the same structures for 1099 steps of smaller fragments without spin. Its barriers differed from our DFT code's by a mean 0.004 eV (0.6% of their mean size), and by at most 0.03."], "outcome": "The top is a saddle that was converged on DFT's forces, with a negative curvature along its mode. DFT relaxations from its two sides gave the structures before and after it. Those could stop at 0.05 eV/Å, so either may be a shelf and no true minimum.", "top_above_the_reactants_eV": {"rev-vdW-DF2": 1.61, "r²SCAN+rVV10": 1.59, "optB88-vdW": 1.67, "RPBE": 1.62, "range": "0.08 eV, 5% of their mean size (0.08 eV without RPBE)"}, "reaction_energy_eV": {"rev-vdW-DF2": -1.65, "r²SCAN+rVV10": -1.76, "optB88-vdW": -1.47, "RPBE": -1.95, "range": "0.48 eV, 28% of their mean size (0.29 eV without RPBE)", "signs": "agree"}, "rates": {"about": "By transition-state theory, at kT/h over the highest in free energy of the top and the two sides, with no tunnelling, diffusion or count of equivalent paths. Where two fragments meet, a constant is per site, and is to be multiplied by both coverages. The adsorbate's atoms vibrate harmonically on a rigid slab, with imaginary modes and those under 50 cm⁻¹ raised to that, which understates the entropy of what is loosely bound.", "°C": [200, 300, 400], "forward": {"rev-vdW-DF2_zero_point_change_to_the_top_eV": 0.03, "rev-vdW-DF2_prefactor_over_the_top_at_300_°C_per_s": "4.3e+12", "log10_rate_constant_per_s": {"rev-vdW-DF2": [-4.8, -1.7, 0.4], "r²SCAN+rVV10": [-4.6, -1.6, 0.5], "optB88-vdW": [-5.5, -2.3, -0.1], "RPBE": [-4.9, -1.9, 0.3], "range": [0.9, 0.7, 0.6], "range_without_RPBE": [0.9, 0.7, 0.6]}}, "backward": {"rev-vdW-DF2_zero_point_change_to_the_top_eV": 0.02, "rev-vdW-DF2_prefactor_over_the_top_at_300_°C_per_s": "2.0e+12", "log10_rate_constant_per_s": {"rev-vdW-DF2": [-22.6, -16.5, -12.2], "r²SCAN+rVV10": [-23.6, -17.4, -13.0], "optB88-vdW": [-21.4, -15.5, -11.4], "RPBE": [-26.0, -19.3, -14.6], "range": [4.6, 3.8, 3.2], "range_without_RPBE": [2.2, 1.9, 1.6]}}}, "in_rev-vdW-DF2": {"apart": {"Mo(CH3C(CH2)(CH3)N)((CH3)3CN)(N(CH3)2)2*": "Mo to 1 Mo and 3 Si; C to 1 Si; N to 1 Si (×3)", "Mo((CH3)3CN)(N(CH3)2)2*": "Mo to 2 Mo and 5 Si; N to 1 Si (×2)", "CH3C(CH2)(CH3)N*": "C to 1 Si; N to 1 Mo and 2 Si"}, "along_the_path": {"before": {"eV_against_the_top_on_the_structures_mesh": -1.04, "parting_Mo1–N14_Å": 1.94, "bonded": "Mo to 4 Si; C to 1 Si; N to 1 Si (×3)"}, "top": {"eV_against_the_top_on_the_structures_mesh": 0.0, "parting_Mo1–N14_Å": 3.19, "bonded": "Mo to 3 Si; C to 1 Si; N to 1 Mo and 1 Si; N to 1 Si (×2)"}, "after": {"eV_against_the_top_on_the_structures_mesh": -0.45, "parting_Mo1–N14_Å": 4.28, "bonded": "Mo to 3 Si; C to 1 Si; N to 1 Mo and 2 Si; N to 1 Si (×2)"}}, "at_the_top": {"bonds_to_the_slab_Å": {"Mo1–Si(s)": [2.52, 2.7, 3.03], "C2–Si(s)": [1.91], "N14–Si(s)": [1.73], "N14–Mo(s)": [2.36], "N33–Si(s)": [1.84], "N42–Si(s)": [1.82]}, "own_bonds_Å": {"C2–C5": 1.54, "C5–C6": 1.54, "C5–C10": 1.54, "C5–N14": 1.52, "C15–C19": 1.53, "C19–C20": 1.55, "C19–C24": 1.54, "Mo1–N28": 1.74, "C19–N28": 1.47, "Mo1–N33": 2.33, "C29–N33": 1.48, "N33–C34": 1.48, "Mo1–N42": 2.39, "C38–N42": 1.47, "N42–C43": 1.47}, "bader_charge_e": -2.65, "bader_charges_e": {"Mo1": 1.21, "C2": -0.64, "C5": 0.33, "C6": 0.0, "C10": 0.01, "N14": -1.57, "C15": 0.01, "C19": 0.36, "C20": 0.03, "C24": 0.03, "N28": -0.95, "C29": 0.29, "N33": -1.36, "C34": 0.3, "C38": 0.31, "N42": -1.37, "C43": 0.3}, "work_function_eV": {"clean": 4.59, "with_it": 3.36}, "d_band_centre_of_the_bonded_atoms_when_clean_eV": -0.27, "largest_move_of_a_slab_atom_Å": 0.45, "wavenumbers_cm-1": "74i 37 51 56 82 94 105 128 133 137 153 161 167 175 190 193 209 211 237 245 251 262 268 275 286 304 307 316 319 329 333 346 359 375 382 395 409 433 437 457 474 493 513 538 547 563 582 630 713 786 798 884 894 894 902 905 919 921 933 963 1001 1006 1011 1019 1023 1065 1075 1076 1094 1112 1122 1126 1131 1136 1157 1171 1177 1188 1197 1212 1216 1326 1336 1339 1350 1371 1379 1379 1398 1406 1409 1411 1415 1417 1419 1422 1424 1425 1427 1432 1433 1438 1440 1446 1447 1453 1454 1467 1484 2862 2891 2892 2895 2919 2926 2934 2947 2951 2954 2956 2957 2987 2988 2993 2995 3000 3001 3002 3010 3013 3014 3024 3038 3054 3056 3073 3073 3075", "structure_Å": "Mo1 0.00 0.00 1.78; C2 -1.57 -4.66 2.01; H3 -0.57 -4.79 2.45; H4 -2.26 -5.34 2.54; C5 -2.07 -3.20 2.06; C6 -1.51 -2.42 3.26; H7 -0.45 -2.15 3.12; H8 -2.09 -1.49 3.41; H9 -1.59 -3.01 4.18; C10 -3.60 -3.23 2.25; H11 -4.03 -2.22 2.24; H12 -3.83 -3.67 3.23; H13 -4.10 -3.83 1.48; N14 -1.67 -2.52 0.76; C15 2.34 2.87 2.93; H16 2.93 3.57 3.54; H17 1.62 3.45 2.33; H18 3.02 2.36 2.22; C19 1.63 1.85 3.82; C20 0.72 2.57 4.83; H21 0.04 1.86 5.33; H22 1.35 3.04 5.60; H23 0.13 3.37 4.36; C24 2.68 1.08 4.66; H25 3.08 1.77 5.42; H26 3.52 0.73 4.06; H27 2.23 0.23 5.19; N28 0.86 0.94 2.97; C29 -3.03 0.87 2.40; H30 -3.26 -0.06 1.87; H31 -2.89 0.66 3.47; H32 -3.89 1.55 2.28; N33 -1.80 1.48 1.86; C34 -1.58 2.74 2.60; H35 -0.65 3.22 2.27; H36 -1.55 2.53 3.67; H37 -2.42 3.43 2.40; C38 2.99 -1.15 2.46; H39 3.83 -1.79 2.12; H40 2.93 -1.21 3.55; H41 3.19 -0.12 2.14; N42 1.74 -1.64 1.88; C43 1.58 -3.03 2.31; H44 0.72 -3.48 1.81; H45 2.48 -3.62 2.03; H46 1.46 -3.09 3.41; Si(s) 0.76 1.20 -0.31; Si(s) 1.58 -1.38 0.08; Si(s) -1.76 1.75 0.04; Si(s) -1.54 -5.01 0.14; Mo(s) -0.20 -2.87 -1.06; Si(s) -2.77 -1.92 -0.43"}}, "notes": ["Whatever has over nine atoms other than H is in a wider cell than the rest. Each energy is taken against its own cell's clean slab."], "doubts": ["Some of these results are doubtful; see the notes after them."], "notes_on_the_results": {"doubts": ["CH3C(CH2)(CH3)N* moves an atom of the slab by 0.76 Å, so it doesn't simply lie on the face as that was cut."]}, "run_times": ["a search for a fragment's poses with the learned potential PET-MAD (158 atoms): 1,533 s on 16 vCPUs (AMD EPYC).", "a search for a step's saddles with the learned potential PET-MAD, 2 runs (158 atoms): 3,218 to 5,546 s each on 16 vCPUs (AMD EPYC, Intel Xeon).", "rev-vdW-DF2 search for a saddle and its ends in our DFT code, with the learned potential PET-MAD choosing the steps, 4 runs (158 atoms): 2,449 to 12,946 s each on 16 vCPUs (AMD EPYC, Intel Xeon).", "rev-vdW-DF2 relaxation of a slab in our DFT code (112 atoms): 64 s on 16 vCPUs (AMD EPYC).", "rev-vdW-DF2 single point on a slab in our DFT code, with a search for lower electronic states, 3 runs (112 to 158 atoms): 41 to 309 s each on 16 vCPUs (AMD EPYC, Intel Xeon).", "r²SCAN+rVV10 single point on a slab in our DFT code, with a search for lower electronic states, 2 runs (112 to 158 atoms): 120 to 144 s each on 16 vCPUs (AMD EPYC).", "optB88-vdW single point on a slab in our DFT code, with a search for lower electronic states, 2 runs (112 to 158 atoms): 40 to 76 s each on 16 vCPUs (AMD EPYC).", "RPBE single point on a slab in our DFT code, with a search for lower electronic states, 2 runs (112 to 158 atoms): 36 to 47 s each on 16 vCPUs (AMD EPYC, Intel Xeon).", "searches for saddles and their ends with a learned potential, and not DFT (158 atoms): 36 s on one shared H100.", "rev-vdW-DF2 force constants of an adsorbate by finite differences in our DFT code, 8 runs (158 atoms): 706 to 3,488 s each on 16 vCPUs (AMD EPYC, Intel Xeon)."]}